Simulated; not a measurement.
{"formula": "Tl3Ho2PuS6", "space_group": "C2/m", "property": "magnetic ground state among collinear orders", "method": {"name": "r²SCAN+rVV10", "program": "our DFT code", "known_error": "On compounds of Ce, Yb and the actinides in our tests, it told rightly whether a magnet has a net moment or is an antiferromagnet in 29 of 41, and gave moments to 30 of 43 that have no magnetic order."}, "notes": ["The moments are spins alone, and a site's is that within a sphere whose radius is about 0.4 of its atom's shortest bond.", "The values with spin–orbit coupling rest on a further run, with no atom moved and the spins started along c. All the others leave it out. That run, and the one without it on the same k-points, are VASP's in r²SCAN, since our DFT code can't add it with our PAW files that hold 4f electrons in the core. VASP's hold them there too. A small change in an actinide's spin doesn't show that the coupling matters little.", "Ho is calculated as trivalent, with its 4f electrons held in the core, so their moment and levels are left out. Its PAW file is pslibrary's, regenerated with an added f projector that was set by agreement with VASP.", "A partly filled 5f shell has several states in r²SCAN, and a calculation can end in one that is up to 0.1 eV per atom above the lowest, with another gap and another ranking of the magnetic orders.", "The moments on plutonium are the spins alone, without the orbital moment, which opposes the spin and is usually as large or larger. The real moments on plutonium, and their order, may be quite different, or they may vanish. With five 5f electrons plutonium's real moment is about 1 μB at most, and with six it is zero, so a larger spin here doesn't mean a larger real moment.", "r²SCAN puts the filled 5f levels of plutonium too high and the empty ones too low, so the real gap may be much wider than r²SCAN's.", "With spin–orbit coupling a gap in r²SCAN+rVV10 is usually too narrow, so it needn't be nearer the real one than the gap without.", "The ground state's values with spin–orbit coupling are our DFT code's without it, plus the changes that VASP finds in r²SCAN, since our DFT code can't add it with our PAW files that hold 4f electrons in the core."], "caution": "Some of these results are doubtful; see the notes after them.", "structure": {"cell": {"a": 6.933, "b": 12.062, "c": 7.784, "beta": 107.4}, "sites": [["Tl", "2a", 0, 0, 0], ["Tl", "4g", 0, 0.3347, 0], ["Ho", "4h", 0, 0.1668, 0.5], ["Pu", "2d", 0, 0.5, 0.5], ["S", "4i", 0.2264, 0, 0.6991], ["S", "8j", 0.2366, 0.3297, 0.7002]], "relaxed_in": "r²SCAN+rVV10", "starting_structure": "a calculated one from the Alexandria database"}, "values": {"magnetic_order_without_4f_moments": "antiferromagnetic", "kind_of_order_is_decided_in_this_method": true, "net_moment_without_4f_moments_μB_per_formula_unit": 0.0, "site_moments_without_4f_moments_μB": {"Pu": [4.71, -4.71]}, "with_spin_orbit": {"sizes_of_spin_moments_without_4f_moments_μB": {"Pu": 4.53}}, "without_it_on_the_same_k_points": {"sizes_of_spin_moments_without_4f_moments_μB": {"Pu": 4.69}}, "list_of_orders": [{"order": "the ground state's order (spins opposed in none of the Pu–Pu pairs at 6.93 Å, none at 6.96 Å and all at 7.78 Å)", "energy_meV_per_magnetic_atom": -2.5}, {"order": "spins opposed in all of the Pu–Pu pairs at 6.93 Å, half at 6.96 Å and none at 7.78 Å", "energy_meV_per_magnetic_atom": -0.9}, {"order": "spins opposed in none of the Pu–Pu pairs at 6.93 Å, all at 6.96 Å and all at 7.78 Å", "energy_meV_per_magnetic_atom": -0.8}, {"order": "spins opposed in all of the Pu–Pu pairs at 6.93 Å, half at 6.96 Å and all at 7.78 Å", "energy_meV_per_magnetic_atom": -0.8}, {"order": "parallel spins", "energy_meV_per_magnetic_atom": 0}]}, "ground_state": {"method": "r²SCAN+rVV10", "program": "our DFT code", "energy_above_hull_meV_per_atom": 1}, "notes_on_the_results": {"notes": ["By their coarse meshes of k-points, the list's energies can be several meV off.", "Spins are parallel out to 6.96 Å, and opposed in all of the Pu–Pu pairs at 7.78 Å and in all at 8.74 Å. The spins form alternating (001) layers, 7.4 Å apart. With its spins parallel, the net moment is 5.00 μB per formula unit, which counts the spin outside the spheres too.", "This is the lowest state found from six collinear starts. The list's distances and energies, per Pu, are from rougher runs with fewer k-points, on the structure relaxed from parallel spins. With the two compared states relaxed and with the full k-points, this state lies 0.6 meV per Pu below parallel spins. The list leaves out further states, from +2.2 up.", "The ground state's band edges weren't searched for again with spin–orbit coupling, so its gap with that may be too wide."]}}